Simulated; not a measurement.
{"formula": "Hf3CoSi3", "space_group": "C2/m", "property": "magnetic ground state among collinear orders", "method": {"name": "r²SCAN", "program": "dft", "known_error": "On metals of V to Ni other than oxides and halides in our tests, it told rightly whether a magnet has a net moment or is an antiferromagnet in 82 of 96, made strong magnets' net moments 14% too large on average, and gave moments to 13 of 22 that have no magnetic order. Its competing phases and elements may have used any of our builds. Put on one zero, their energies agreed within 0.13 meV per atom in nine of ten, but about one magnetic run in fifty ended in another state."}, "notes": ["The moments are spins alone, and a site's is that within a sphere whose radius is about 0.4 of its atom's shortest bond.", "The values with spin–orbit coupling rest on a further run, with no atom moved and the spins started along c. All the others leave it out.", "Plain r²SCAN's moments in the antiferromagnetic metals that we tested were about right where the measured ones are large, but 1 to 2 μB too high where those are about 2 μB or less. Plain r²SCAN also gives moments, small or large, to many metals that have no magnetic order."], "caution": "Some of these results are doubtful; see the notes after them.", "values": {"magnetic_order": "antiferromagnetic", "kind_of_order_is_decided_in_this_method": true, "net_moment_μB_per_formula_unit": 0.0, "site_moments_μB": {"Co": [0.8, -0.8]}, "with_spin_orbit": {"sizes_of_spin_moments_μB": {"Co": 0.79}}, "without_it_on_the_same_k_points": {"sizes_of_spin_moments_μB": {"Co": 0.79}}, "list_of_orders": [{"order": "the ground state's order (spins opposed in none of the Co–Co pairs at 2.89 Å, all at 4.79 Å and none at 9.84 Å)", "energy_meV_per_magnetic_atom": -9.4}, {"order": "spins opposed in none of the Co–Co pairs at 2.89 Å, all at 4.79 Å and all at 9.84 Å", "energy_meV_per_magnetic_atom": -5.7}, {"order": "parallel spins", "energy_meV_per_magnetic_atom": 0}, {"order": "spins opposed in none of the Co–Co pairs at 2.89 Å, none at 4.79 Å and all at 9.84 Å", "energy_meV_per_magnetic_atom": 5.6}, {"order": "spins opposed in all of the Co–Co pairs at 2.89 Å, none at 4.79 Å and none at 9.84 Å (0.2 μB on Co)", "energy_meV_per_magnetic_atom": 26}]}, "structure": {"cell": {"a": 9.77, "b": 3.821, "c": 12.697, "beta": 110.49}, "sites": [["Hf", "4i", 0.0221, 0, 0.3787], ["Hf", "4i", 0.1055, 0, 0.9191], ["Hf", "4i", 0.2471, 0, 0.2261], ["Co", "4i", 0.2598, 0, 0.5896], ["Si", "4i", 0.3663, 0, 0.4524], ["Si", "4i", 0.3848, 0, 0.9248], ["Si", "4i", 0.46, 0, 0.7618]], "relaxed_in": "r²SCAN", "starting_structure": "a calculated one from the Alexandria database"}, "ground_state": {"method": "r²SCAN", "program": "dft", "energy_above_hull_meV_per_atom": 0}, "notes_on_the_results": {"notes": ["By their coarse meshes of k-points, the list's energies can be several meV off.", "Spins are parallel out to 3.82 Å, and opposed in all of the Co–Co pairs at 4.78 Å and in all at 5.25 Å.", "This is the lowest state found from 13 collinear starts. The list's distances and energies, per Co, are from rougher runs with fewer k-points, on the structure relaxed from parallel spins. With the two compared states relaxed and with the full k-points, this state lies 11.5 meV per Co below parallel spins. The list leaves out further states, from +12.6 up."]}}